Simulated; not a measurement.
{"formula": "BaY(PO4)2", "space_group": "C2/m", "property": "electric field gradients and quadrupole couplings", "method": {"name": "r²SCAN", "program": "dft", "known_error": "In our tests on 74 crystals, none a known magnet or with a U, 83 quadrupole couplings lay typically 10% from the measured ones, but small ones can be far off, and in four salts with nearly degenerate d orbitals Fe's Mössbauer splittings were mostly 1.6 to 3 times too large."}, "notes": ["The gradients are for atoms at rest. Vzz is the tensor's principal value of largest size. A coupling is the size of eQVzz/h, for the isotope's tabulated quadrupole moment Q (Stone, IAEA, INDC(NDS)-0833, 2021). A site's number counts its element's sites in the structure's order.", "The gradients are those of the magnetic state, whose order, uneven filling of the orbitals or slight distortion can give a site a gradient or an asymmetry that the structure's symmetry forbids. Where it makes a site's atoms differ, the largest is given. An NQR line leaves out the hyperfine field of that order, which would split it.", "The remaining notes are on the crystal's structure and ground state.", "Where the moments lie on non-metals, the gap in r²SCAN can be far narrower than a hybrid functional's.", "r²SCAN can choose the wrong magnetic order, or give one to a crystal that really has none."], "caution": "The crystal's structure or ground state is in some doubt; see the notes after the results.", "values": {"sites": {"Ba": {"Vzz_1e21_V_per_m2": 12.9, "asymmetry": 0.37, "isotope": "137Ba", "quadrupole_coupling_size_MHz": 73.8, "highest_NQR_line_MHz": 37.7}, "Y": {"Vzz_1e21_V_per_m2": -6.64, "asymmetry": 0.4}, "P": {"Vzz_1e21_V_per_m2": 1.37, "asymmetry": 0.15}, "O1": {"Vzz_1e21_V_per_m2": 7.73, "asymmetry": 0.74, "Vzz_axis": "towards a neighbouring P", "isotope": "17O", "quadrupole_coupling_size_MHz": 4.78, "highest_NQR_line_MHz": 1.32}, "O2": {"Vzz_1e21_V_per_m2": -10.2, "asymmetry": 0.54, "Vzz_axis": "along b", "isotope": "17O", "quadrupole_coupling_size_MHz": 6.29, "highest_NQR_line_MHz": 1.8}, "O3": {"Vzz_1e21_V_per_m2": 8.31, "asymmetry": 0.24, "Vzz_axis": "towards a neighbouring P", "isotope": "17O", "quadrupole_coupling_size_MHz": 5.14, "highest_NQR_line_MHz": 1.53}}}, "structure": {"cell": {"a": 9.382, "b": 5.444, "c": 7.504, "beta": 95.67}, "sites": [["Ba", "2a", 0, 0, 0], ["Y", "2c", 0, 0, 0.5], ["P", "4i", 0.3462, 0, 0.7564], ["O", "4i", 0.183, 0, 0.7182], ["O", "4i", 0.3731, 0, 0.9666], ["O", "8j", 0.0887, 0.2679, 0.3155]], "relaxed_in": "r²SCAN", "starting_structure": "a calculated one from the Alexandria database"}, "ground_state": {"method": "r²SCAN", "program": "dft", "energy_above_hull_meV_per_atom": 127, "magnetic_order": "ferromagnetic", "kind_of_order_is_decided_in_this_method": false}, "notes_on_the_results": {"notes": ["By Löwdin's projections, O1's p orbital along the axis of Vzz holds 1.56 electrons, and the two across it 1.76 each on average; O2's p orbital along the axis of Vzz holds 1.80 electrons, and the two across it 1.53 each on average; O3's p orbital along the axis of Vzz holds 1.56 electrons, and the two across it 1.77 each on average. These counts move charge from anions to cations, so they compare only between sites with like neighbours, and to about 0.03 electron. In our tests such counts followed large changes of a gradient, but not always those of about 10%.", "The remaining notes are on the crystal's structure and ground state.", "The crystal's relaxation began in space group P-3m1 with 12 atoms in the primitive cell, and didn't keep that symmetry.", "The magnetic order is undecided, since the lowest states are too close to rank with confidence.", "The gap depends on the order: in r²SCAN and on the same k-points, another state, with opposed spins and no net moment, has a gap that is 0.16 eV wider."]}, "run_times": {"this_property": ["r²SCAN single point with electric field gradients (24 atoms, 288 k-points, spin-polarised): 56 s on 16 vCPUs (AMD EPYC).", "r²SCAN single point (24 atoms, 288 k-points, spin-polarised): 83 s on 16 vCPUs (AMD EPYC).", "Together these used 37 vCPU-minutes."]}}